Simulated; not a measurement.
{"formula": "Hg2SeO2F2", "space_group": "P2/c", "property": "spin–orbit splittings at the band edges", "method": {"name": "r²SCAN with spin–orbit coupling", "program": "dft", "known_error": "In our tests on 11 semiconductors with no atom heavier than tellurium, r²SCAN's split-off energies were typically 5% under the measured ones (in Carrier and Wei, arXiv:cond-mat/0403409), while its gaps are usually too narrow, and its spin splittings have had only one test against measurement (Sakano et al., arXiv:1205.3005)."}, "notes": ["The bands, and so the gap, were made self-consistent with spin–orbit coupling, with no atom moved.", "The crystal has an inversion, which with time reversal keeps every level twofold, so no band's spins are split.", "Coordinates of k are in the reciprocal axes of the conventional cell.", "The remaining notes are on the crystal's structure and ground state.", "The gap in r²SCAN+rVV10 is typically 20 to 30% too narrow, by our tests."], "structure": {"cell": {"a": 6.556, "b": 4.712, "c": 7.858, "beta": 92.67}, "sites": [["Hg", "4g", 0.3259, 0.0913, 0.0351], ["Se", "2e", 0, 0.4681, 0.25], ["O", "4g", 0.027, 0.2365, 0.0872], ["F", "4g", 0.2918, 0.4695, 0.2988]], "relaxed_in": "r²SCAN+rVV10", "starting_structure": "a calculated one, made by putting other elements into a structure from the Materials Project or the Crystallography Open Database and relaxing it with the learned potential PET-OMat"}, "values": {"r²SCAN_gap_without_the_coupling_eV": 3.58, "r²SCAN_gap_with_the_coupling_eV": 3.59, "valence_top_at": "zone-boundary point k = (0.5, 0.5, 0)", "conduction_bottom_at": "near k = (0.46, 0, 0.33)", "valence_spin_splitting_meV": 0, "valence_spin_splitting_coefficient_α_eV_Å": 0, "conduction_spin_splitting_meV": 0, "conduction_spin_splitting_coefficient_α_eV_Å": 0}, "ground_state": {"method": "r²SCAN+rVV10", "program": "dft", "energy_above_hull_meV_per_atom": 27, "magnetic_order": "none"}, "notes_on_the_results": {"notes": ["Without the coupling, neither edge is a threefold level that lies clear of the other bands, so no split-off energy is given."]}, "run_times": {"this_property": ["r²SCAN single point, 2 runs (14 atoms): 11 s (48 k-points) and 27 s (168 k-points) on 4 vCPUs (Intel Xeon).", "r²SCAN single point with band energies (14 atoms, 48 k-points, bands at 98 k-points): 12 s on 16 vCPUs (Intel Xeon).", "r²SCAN single point with band energies, 2 runs (14 atoms, 48 k-points): 13 s (bands at 10 k-points) and 16 s (bands at 31 k-points) on 4 vCPUs (Intel Xeon).", "r²SCAN+SOC single point with band energies (14 atoms, 48 k-points, with a search for the band edges over many further k-points): 9 s on 16 vCPUs (AMD EPYC).", "Together these used 10 vCPU-minutes."]}}